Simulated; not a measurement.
{"formula": "Cs4SeF2", "space_group": "Cmcm", "property": "orbital make-up of the electronic states", "method": {"name": "r²SCAN+rVV10, with Löwdin's projections of the states", "program": "our DFT code", "known_error": "In our tests on 61 crystals, our DFT code and VASP agreed within 0.05 eV on a centre and 1 point on a share nine times in ten, but another choice of orbitals often changes a share by 10 to 60% of itself, and typically moves a centre by 0.1 eV, or by 0.3 for an early metal's d and 0.7 for a metal's p."}, "notes": ["Our DFT code projects the states on free atoms' orbitals, made orthogonal by Löwdin's method, and our own script averages over energy, so counts and shares are approximate.", "A shell's centre is the mean energy of the middle 80% of its filled states, over all its element's atoms, and its marks are the means around their 10% and 90% points. Its count includes its share of the bonds, so a formally empty shell has one too.", "What a shell has below the lowest energy that is counted, as in the 2s bands of N, O and F, is left out, so its count can be short.", "Energies are from the valence-band top, and states are counted down to −12 eV, or −17 for Cs 5p. A shell may have gaps between its marks, so its centre is a mean and needn't be a level. Weight in a distant band can pull a mark far out, and the centre too.", "The shares of the highest filled and the lowest empty state are means over any states that are degenerate with them. Those within 0.3 eV can differ, since a flatter band nearby can outweigh that state.", "The empty d shell of Cs isn't projected on, so the other atoms' shares take in part of that weight.", "These states are calculated without spin–orbit coupling, which would split Cs 5p and Se 4p.", "The remaining notes are on the crystal's structure and ground state.", "The gap in r²SCAN+rVV10 is typically 20 to 30% too narrow, by our tests."], "caution": "Some of these results are doubtful; see the notes after them.", "values": {"filled_shells": {"Cs 5p": {"electrons_per_atom": 5.9, "centre_eV": -8.64, "lower_mark_eV": -9.3, "upper_mark_eV": -8.2}, "Se 4p": {"electrons_per_atom": 5.4, "centre_eV": -0.39, "lower_mark_eV": -0.6, "upper_mark_eV": -0.1}, "F 2p": {"electrons_per_atom": 5.8, "centre_eV": -3.69, "lower_mark_eV": -4.2, "upper_mark_eV": -3.5}}, "shares_within_0.3_eV_of_the_valence_band_top_percent": {"Se 4p": 92, "the rest": 8}, "shares_within_0.3_eV_of_the_conduction_band_bottom_percent": {"Se 4p": 3, "the rest": 96}, "shares_of_the_highest_filled_state_percent": {"Se 4p": 95, "the rest": 5}, "shares_of_the_lowest_empty_state_percent": {"Se 4p": 1, "the rest": 99}}, "structure": {"cell": {"a": 4.701, "b": 13.563, "c": 14.697}, "sites": [["Cs", "4a", 0, 0, 0], ["Cs", "4c", 0, 0.4258, 0.25], ["Cs", "8f", 0, 0.269, 0.6098], ["Se", "4c", 0, 0.1109, 0.25], ["F", "8f", 0, 0.3708, 0.0576]], "relaxed_in": "r²SCAN+rVV10", "starting_structure": "a calculated one from the Alexandria database"}, "ground_state": {"method": "r²SCAN+rVV10", "program": "our DFT code", "energy_above_hull_meV_per_atom": 43, "magnetic_order": "none"}, "notes_on_the_results": {"notes": ["The highest energy at which Cs 5p holds most of the states is −8.01 eV, and the next band begins 4.00 eV above that.", "The rest of the states lies in shells that aren't named, such as most elements' outer s, or in no orbital, as between the atoms. At the conduction-band bottom it is so large that the named shells are a poor description. Most metals' empty p shells aren't projected on, so their neighbours' counts and shares take in part of that weight."]}, "run_times": {"this_property": ["Our DFT code, r²SCAN+rVV10 single point with density of states (14 atoms, 108 k-points, 676-point k-mesh for the density of states): 31 s on 16 vCPUs (AMD EPYC)."]}}